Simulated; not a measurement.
{"formula": "Sc5TiRh6", "space_group": "Cmmm", "property": "plasma frequency and Fermi velocity", "method": {"name": "r²SCAN", "program": "The DFT code and BoltzTraP2 26.3.1", "known_error": "In our tests on 28 metals, its plasma frequencies missed the measured ones by 13% in the median and were mostly too high, most of all in the magnets Fe and FeSn, at 1.7 and 2.6 times the measured."}, "notes": ["BoltzTraP2 interpolated the bands from 9255 irreducible k-points. The sums over the Fermi surface are at 300 K, without spin–orbit coupling. The plasma frequency is Drude's, unscreened. All electrons are taken to have one mean free path λ, which isn't calculated. Correlations that make electrons heavier are left out."], "values": {"plasma_frequency_eV": 4.16, "rms_fermi_velocity_1e5_m_per_s": 4.58, "resistivity_times_mean_free_path_1e-16_ohm_m2": 14.3, "lowest_plasma_frequency_eV": 3.89, "highest_plasma_frequency_eV": 4.47, "resistivity_times_mean_free_path_along_best_axis_1e-16_ohm_m2": 12.6, "resistivity_times_mean_free_path_along_worst_axis_1e-16_ohm_m2": 16.0}, "structure": {"cell": {"a": 4.512, "b": 13.549, "c": 6.383}, "sites": [["Sc", "2a", 0, 0, 0], ["Sc", "4i", 0, 0.3334, 0], ["Sc", "4j", 0, 0.3332, 0.5], ["Ti", "2d", 0, 0, 0.5], ["Rh", "4l", 0, 0.5, 0.2605], ["Rh", "8n", 0, 0.1623, 0.2542]], "relaxed_in": "r²SCAN", "starting_structure": "a calculated one from the Alexandria database"}, "ground_state": {"method": "r²SCAN", "program": "dft", "energy_above_hull_meV_per_atom": 13, "magnetic_order": "none"}, "notes_on_the_results": {"notes": ["The plasma frequency is 4.47 eV along a, 4.11 along b and 3.89 along c, with a root mean square of 4.16. On their own k-mesh, these sums have 0.51 states per eV and atom at the Fermi level.", "The resistivity times λ is 12.6 × 10⁻¹⁶ Ω m² along a, 14.7 along b and 16.0 along c, with a harmonic mean of 14.3."]}, "run_times": {"this_property": ["r²SCAN single point with band energies, 24 runs (12 atoms, 216 k-points): from 10 s (bands at 80 k-points) to 39 s (bands at 925 k-points) on 16 vCPUs (AMD EPYC), summing to 11 min.", "BoltzTraP2, band interpolation and Boltzmann transport, 4 runs (12 atoms, 10 bands): from 5 s (80 irreducible k-points) to 12 s (1,222 irreducible k-points) on 4 vCPUs (AMD EPYC), summing to 30 s.", "BoltzTraP2, band interpolation and Boltzmann transport, 2 runs (12 atoms, 10 bands): 42 s (3,381 irreducible k-points) and 6.3 min (9,255 irreducible k-points) on 32 vCPUs (AMD EPYC).", "Together these used 6.7 vCPU-hours."]}}